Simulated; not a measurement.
{"formula": "Mn2VGa", "space_group": "P4/mmm", "property": "magnetocrystalline anisotropy and orbital moments", "method": {"name": "r²SCAN with spin–orbit coupling, in the projected form, by second variation, summed by tetrahedra, without the spins' canting", "program": "dft", "known_error": "On 20 ferromagnetic metals in our tests, given their measured structures and orders, it had the measured easy direction for 16 and the anisotropy constant within a factor of two for 10, but another order can reverse its sign. r²SCAN has no unique form for spins that can tilt. On 60 random magnets with small cells, in the DFT code but with smearing, older PAW data and coarser k-meshes, the spin–orbit part in its multicollinear form, which we trust less, differed from the projected form's by a median of 21%, and had the other sign for 6."}, "notes": ["In the calculated order, spins are opposed in all of the Mn–V pairs at 2.62 Å and in none of the Mn–Mn pairs at 2.99 Å. The real crystal's pattern can be another.", "The anisotropy is for 0 K, and includes the dipolar energy. We haven't tested the orbital moments against measurements.", "The remaining notes are on the crystal's structure and ground state.", "r²SCAN can give a metal moments that are too large, or that the real one lacks, and can choose the wrong order.", "r²SCAN's large moments on Mn made several metals' volumes over 5% too large in our tests."], "caution": "Some of these results are doubtful; see the notes after them.", "structure": {"cell": {"a": 4.232, "c": 3.094}, "sites": [["Mn", "2e", 0, 0.5, 0.5], ["V", "1a", 0, 0, 0], ["Ga", "1c", 0.5, 0.5, 0]], "relaxed_in": "r²SCAN", "starting_structure": "a calculated one from the Open Quantum Materials Database"}, "values": {"anisotropy_constant_MJ_per_m3": 0.003, "anisotropy_energy_meV_per_magnetic_atom": 0.0003, "easy_axis": "c", "direction_is_clear_of_the_k_point_error": false, "spin_magnetisation_T": 0.85, "orbital_moments_μB": {"spins along c": {"Mn": 0.01, "V": -0.022}, "spins along a": {"Mn": 0.011, "V": -0.022}}}, "measured": ["Measured on Mn2VGa (Fm-3m): saturation moment per atom 0.45 μB (polycrystal, 5 K, SQUID VSM magnetisation).", "Measured on Mn2VGa (L2_1, Fm-3m): saturation moment per atom 0.415 μB."], "ground_state": {"method": "r²SCAN", "program": "dft", "energy_above_hull_meV_per_atom": 21, "magnetic_order": "ferrimagnetic"}, "notes_on_the_results": {"notes": ["Spin–orbit coupling is added to the collinear state by second variation. In r²SCAN the spin moments within atomic spheres are Mn 3.31, V −2.13, Ga −0.07 μB. The magnetic atoms are taken to be those of Mn and V.", "The easy axis comes out as c. Spins at right angles to it, along a, cost 0.0003 meV per magnetic atom more, so K = 0.0030 MJ/m³, to within about 0.0072 from the k-points and how they are summed. K is too near its error, so which direction is easier isn't settled.", "In meV per magnetic atom, the energy along a less that along c is made of −0.0016 from spin–orbit coupling in second variation with smearing, −0.0003 from removing the smearing and +0.0022 from the dipolar fields between the atoms (without a sample's shape). Half the change in each element's spin–orbit energy is Mn −0.0107, V +0.0099, Ga −0.0006. That splits what two elements cause together equally between them, and would add up to the first part if second order were exact.", "Orbital moments are means over a site's atoms, projected on orthogonalised (Löwdin) atomic orbitals, in second variation, and positive where parallel to the atom's spin.", "The anisotropy field 2|K|/M would be 0.0090 T and the hardness 0.07, but no field, magnetic hardness or energy product is given as a value, since K's sign isn't settled.", "The elements' parts nearly cancel, so second variation may be far off a self-consistent result.", "The dipolar part is summed over the spin density of the run without spin–orbit coupling. It leaves out each atom's field on itself, taking an atom to be all the points that lie nearest to it. With touching spheres as the atoms, it would be +0.0034 meV per magnetic atom, in place of +0.0022.", "In its projected form, r²SCAN sees the spin density only along the direction that is being tested, so a tilt of the spins away from that direction has no exchange field. Symmetry lets the spins cant when they lie along some of these directions. The projected form leaves out the energy of that canting, which can exceed the whole anisotropy, and reverse its sign.", "The finest k-mesh has 5,488 points. The directions' energies are summed on it by tetrahedra, which have no smearing but converge more slowly with the k-mesh. The density, the spin and orbital moments and the elements' shares have a Gaussian smearing of 0.1 eV. The PAW data and the cutoff, of 528 eV, are the defaults of the DFT code.", "The remaining notes are on the crystal's structure and ground state.", "The crystal lies 21 meV per atom above another structure of this formula, one from the Materials Project in space group Fm-3m."]}, "run_times": {"this_property": ["r²SCAN single point (4 atoms, 686 k-points, spin-polarised): 7 s on 4 vCPUs (Intel Xeon).", "NumPy and SciPy, dipolar sum over the spin density: 1 s on 4 vCPUs (Intel Xeon).", "r²SCAN single point with force-theorem magnetic anisotropy, continued from the converged state (4 atoms, 686 k-points, 5,488-point k-mesh for the non-self-consistent bands, spin-polarised): 47 s on 4 vCPUs (Intel Xeon).", "Together these used 3.7 vCPU-minutes."]}}